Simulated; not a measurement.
{"formula": "K3H5P4O14", "space_group": "C2/c", "property": "spin–orbit splittings at the band edges", "method": {"name": "r²SCAN with spin–orbit coupling", "program": "dft", "known_error": "In our tests on 11 semiconductors with no atom heavier than tellurium, r²SCAN's split-off energies were typically 5% under the measured ones (in Carrier and Wei, arXiv:cond-mat/0403409), while its gaps are usually too narrow, and its spin splittings have had only one test against measurement (Sakano et al., arXiv:1205.3005)."}, "notes": ["The bands, and so the gap, were made self-consistent with spin–orbit coupling, with no atom moved.", "The crystal has an inversion, which with time reversal keeps every level twofold, so no band's spins are split.", "Coordinates of k are in the reciprocal axes of the conventional cell.", "The remaining notes are on the crystal's structure and ground state.", "The gap in r²SCAN is typically 20 to 30% too narrow, by our tests."], "structure": {"cell": {"a": 17.195, "b": 8.937, "c": 10.949, "beta": 128.98}, "sites": [["K", "4e", 0, 0.4402, 0.25], ["K", "8f", 0.1519, 0.0545, 0.3851], ["H", "4a", 0, 0, 0], ["H", "8f", 0.1733, 0.3196, 0.0532], ["H", "8f", 0.2501, 0.0316, 0.734], ["P", "8f", 0.0323, 0.2392, 0.9844], ["P", "8f", 0.1782, 0.3088, 0.6902], ["O", "8f", 0.0095, 0.0786, 0.9212], ["O", "8f", 0.0688, 0.2534, 0.1478], ["O", "8f", 0.0674, 0.3363, 0.6367], ["O", "8f", 0.1012, 0.3144, 0.9544], ["O", "8f", 0.1738, 0.3152, 0.5502], ["O", "8f", 0.2185, 0.1666, 0.788], ["O", "8f", 0.2374, 0.4424, 0.808]], "relaxed_in": "r²SCAN", "starting_structure": "a measured one from the Crystallography Open Database"}, "values": {"r²SCAN_gap_without_the_coupling_eV": 6.21, "r²SCAN_gap_with_the_coupling_eV": 6.21, "valence_top_at": "near k = (0.51, 0.49, −0.01)", "conduction_bottom_at": "Γ", "valence_spin_splitting_meV": 0, "valence_spin_splitting_coefficient_α_eV_Å": 0, "conduction_spin_splitting_meV": 0, "conduction_spin_splitting_coefficient_α_eV_Å": 0}, "ground_state": {"method": "r²SCAN", "program": "dft", "energy_above_hull_meV_per_atom": 0, "magnetic_order": "none"}, "notes_on_the_results": {"notes": ["Without the coupling, neither edge is a threefold level that lies clear of the other bands, so no split-off energy is given."]}, "run_times": {"this_property": ["r²SCAN+SOC single point with band energies (52 atoms, 16 k-points, with a search for the band edges over many further k-points): 44 s on 16 vCPUs (AMD EPYC)."]}}